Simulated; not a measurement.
{"formula": "PbTe", "space_group": "Fm-3m", "property": "Seebeck coefficient against doping and temperature", "of": {"carriers": "holes"}, "method": {"name": "Boltzmann equation at a constant relaxation time, on HSE06's bands with spin–orbit coupling, as our own script fitted them to its levels and r²SCAN's", "program": "The DFT code and BoltzTraP2 26.3.1", "known_error": "In our tests on five undoped semimetals at 300 K, it had the wrong sign in two, and missed the measured coefficients by 8 to 79 μV/K, while it gave another, Fe₂VAl, a false gap of about 1 eV. In later tests with the DFT code on ScAs and WSi₂, whose bands overlap by over 1 eV, it had the right signs, and missed their small coefficients by up to 7 μV/K. In our tests on 16 doped crystals with gaps under 1 eV in r²SCAN, it missed 66 measured coefficients by 20 μV/K in the median, and nine in ten by under 70."}, "notes": ["BoltzTraP2 interpolated the bands from 251 k-points that symmetry leaves distinct, and misses further points near the edges by about 1 meV.", "The undoped values hang on the gap, and the coefficient above all on the assumption that electrons and holes have the same relaxation time. At 300 K they hold only for a perfect crystal, since a real one's defects can outnumber so few carriers.", "Each mass is that of one parabolic band with as many holes and the same conductivity or Seebeck coefficient. Those are of the holes alone, and count the undoped crystal's own among them.", "While one sign of carrier conducts, the coefficient depends on how the relaxation time changes with energy, and not on its length. The second set of values has scattering in proportion to the density of states, which in doped crystals missed measurements by more, nearly always falling short, and sometimes had the wrong sign.", "The highest power factor is sought among the dopings of 10¹⁷ to 10²¹ per cm³ that give the coefficient the carriers' own sign, and leave the Fermi level within 0.5 eV of the gap.", "Doping only moves the Fermi level in the static crystal's bands, which is crude at 10²¹ per cm³. Phonon drag and polarons are left out, and whether the crystal can be so doped or so heated isn't calculated.", "The remaining notes are on the crystal's structure and ground state.", "The ground state's two gaps alone don't show whether spin–orbit coupling has inverted the bands.", "Without spin–orbit coupling, the gap in r²SCAN+rVV10 of a compound of Pb, Bi or Po can be far wider than the real one, as it is in PbTe and Bi₂Te₃.", "With spin–orbit coupling a gap in r²SCAN+rVV10 is usually too narrow, unless the bands are inverted, so it needn't be nearer the real one than the gap without."], "caution": "Some of these results are doubtful; see the notes after them.", "structure": {"cell": {"a": 6.49}, "sites": [["Pb", "4a", 0, 0, 0], ["Te", "4b", 0.5, 0.5, 0.5]], "relaxed_in": "r²SCAN+rVV10", "starting_structure": "a calculated one from the Materials Project"}, "values": {"net_doping_per_cm3": [1e+18, 1e+19, 1e+20, 1e+21], "seebeck_coefficient_microvolt_per_K": {"300 K": [292, 147, 133, 49], "600 K": [79, 315, 221, 96], "900 K": [4, 155, 279, 138]}, "seebeck_coefficient_with_scattering_by_density_of_states_microvolt_per_K": {"300 K": [204, 49, -30, 26], "600 K": [-89, 107, 22, 27], "900 K": [-112, -81, 51, 29]}, "conductivity_over_relaxation_time_1e18_per_ohm_m_s": {"300 K": [0.45, 3.5, 20, 140], "600 K": [0.89, 2.4, 18, 130], "900 K": [3.6, 3.7, 15, 120]}, "undoped_seebeck_coefficient_microvolt_per_K": {"300 K": -46, "600 K": -34, "900 K": -14}, "undoped_seebeck_coefficient_with_scattering_by_density_of_states_microvolt_per_K": {"300 K": -132, "600 K": -133, "900 K": -113}, "undoped_conductivity_over_relaxation_time_1e18_per_ohm_m_s": {"300 K": 0.046, "600 K": 0.92, "900 K": 3.7}, "undoped_carriers_of_each_sign_per_cm3": {"300 K": 4.3e+16, "600 K": 1.4e+18, "900 K": 7.6e+18}, "fermi_level_below_the_valence_band_top_eV": {"300 K": [-0.02, 0.06, 0.17, 0.32], "600 K": [-0.11, -0.02, 0.12, 0.31], "900 K": [-0.16, -0.11, 0.05, 0.28]}, "conductivity_mass_in_electron_masses": {"300 K": [0.063, 0.08, 0.14, 0.2], "600 K": [0.12, 0.12, 0.16, 0.22], "900 K": [0.17, 0.17, 0.19, 0.24]}, "seebeck_mass_in_electron_masses": {"300 K": [0.21, 0.27, 1.1, 1.6], "600 K": [0.65, 0.73, 1.2, 1.7], "900 K": [1.2, 1.3, 1.4, 1.8]}, "highest_power_factor_over_relaxation_time_1e10_W_per_m_K2_s": {"300 K": 65, "600 K": 140, "900 K": 230}, "doping_at_that_power_factor_per_cm3": {"300 K": 3e+20, "600 K": 5e+20, "900 K": 9e+20}, "seebeck_coefficient_at_that_power_factor_microvolt_per_K": {"300 K": 105, "600 K": 140, "900 K": 148}, "gap_of_these_bands_eV": 0.19}, "ground_state": {"method": "r²SCAN+rVV10", "program": "dft", "energy_above_hull_meV_per_atom": 0, "magnetic_order": "none"}, "notes_on_the_results": {"notes": ["The bands are r²SCAN's, corrected by a fit to HSE06's own levels at 58 k-points. Near the edges the fit misses a point that is left out of it by about 1 meV, on average.", "The bands have a gap of 0.19 eV, against a gap of 0.10 eV in r²SCAN with spin–orbit coupling.", "Within 0.3 eV of their top, the valence bands have maxima at L (4 valleys) and at a point near k = (0.37, 0.37, 0) (12 valleys, 0.19 eV lower). Here k is in the reciprocal axes of the conventional cell. Valleys with a barrier of under 15 meV between them count as one.", "The undoped crystal's own electrons and holes change the coefficient by 10 μV/K or more up to 10¹⁹ per cm³ at 600 K and up to 10²⁰ at 900 K, and the second set's often at heavier doping and lower temperature too. Those values hang on the gap, and on giving electrons and holes the same relaxation time.", "The remaining notes are on the crystal's structure and ground state.", "The crystal's relaxation began in space group Pnma with 8 atoms in the primitive cell, and ended within 0.03 Å of the higher symmetry of space group Fm-3m."]}, "run_times": {"this_property": ["r²SCAN single point, 2 runs (2 atoms): 5 s (5×5×5 k-mesh) and 5 s (8×8×8 k-mesh) on 4 vCPUs (AMD EPYC).", "r²SCAN single point with band energies, 2 runs (2 atoms, 5×5×5 k-mesh): 6 s (bands at 47 k-points) and 6 s (bands at 13 k-points) on 4 vCPUs (AMD EPYC).", "r²SCAN+SOC single point with band energies, 8 runs (2 atoms, 5×5×5 k-mesh): from 5 s (bands at 4 k-points) to 14 s (bands at 77 k-points) on 4 vCPUs (AMD EPYC), summing to 73 s.", "Gaussian-process model of a hybrid's correction to the bands, 3 runs: 1 to 2 s each on 4 vCPUs (AMD EPYC), summing to 5 s.", "HSE06+SOC single point with band energies, 2 runs (2 atoms, 5×5×5 k-mesh, light settings): 19 s (bands at 20 k-points) and 30 s (bands at 28 k-points) on 16 vCPUs (AMD EPYC).", "BoltzTraP2, band interpolation and Boltzmann transport (2 atoms, 3 bands, 251 irreducible k-points): 12 s on 4 vCPUs (AMD EPYC).", "BoltzTraP2, band interpolation and search for valleys (2 atoms, 3 bands, 251 irreducible k-points): 18 s on 4 vCPUs (AMD EPYC).", "Together these used 22 vCPU-minutes."]}}